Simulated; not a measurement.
{"formula": "Sc2Ru12P7", "space_group": "P-6", "property": "relaxed structure and formation energy", "method": {"name": "r²SCAN", "program": "dft", "known_error": "On compounds other than oxides and halides in our tests, it missed measured formation enthalpies by 0.06 eV per atom and volumes by 1.6% on average. Its competing phases and elements may have used any of our builds. Put on one zero, their energies agreed within 0.13 meV per atom in nine of ten, but about one magnetic run in fifty ended in another state."}, "notes": ["A learned potential took the relaxation's first steps, and DFT finished it. No distortion of lower symmetry was looked for, except any that an order of spins or orbitals brings, so the crystal may be unstable against one.", "The hull is built from a list of measured and predicted phases of these elements, in the same method. Most of those were relaxed by a learned potential and then loosely by DFT, which in a few left the potential's cell as it was.", "In our tests the cohesive energies of 22 transition metals missed by 0.4 eV per atom on average, and a compound carries its elements' errors in proportion.", "The states at the Fermi level are averaged over about 0.1 eV.", "A label such as Sc1 counts that element's sites, in the structure's order.", "The formation energy is relative to hcp Sc (ferromagnetic in r²SCAN, unlike the real metal; the moments lower that metal by about 40 meV per Sc atom), hcp Ru and black P (measured enthalpies usually start from red P or else from white P, which lies higher).", "Our list of phases has no other structure of this formula, so none was compared."], "values": {"formation_energy_eV_per_atom": -0.787, "energy_above_hull_meV_per_atom": 0, "cohesive_energy_eV_per_atom": 5.9, "band_gap_eV": 0.0, "states_at_fermi_level_per_eV_per_atom": 0.48, "unenhanced_sommerfeld_coefficient_mJ_per_K2_per_mol_of_atoms": 1.12, "density_g_per_cm3": 8.68, "volume_Å3_per_atom": 13.84, "magnetic_order": "none", "dimensions_of_bonding": 3, "is_polar": false, "nearest_neighbours_Å": {"Ru–P": 2.22, "Sc–P": 2.88}, "neighbours": {"Sc1": "6 P at 2.98 Å and 12 Ru (6 at 3.07, 3 at 3.17 and 3 at 3.38 Å) [ScP₆ trigonal prism]", "Sc2": "6 P at 2.88 Å and 9 Ru (6 at 3.05 and 3 at 3.20 Å) [ScP₆ trigonal prism]", "Ru1 and Ru3": "4 P at 2.24 to 2.51 Å, 5 Ru at 2.64 to 2.90 Å and 3 Sc at 3.05 to 3.38 Å [RuP₄ tetrahedron, uneven bonds, angles 102 to 116°]", "Ru2": "4 P (1 at 2.22, 1 at 2.29 and 2 at 2.42 Å), 7 Ru at 2.64 to 2.81 Å and 1 Sc at 3.17 Å [RuP₄ tetrahedron, angles 104 to 112°]", "Ru4": "5 P (1 at 2.34, 2 at 2.57 and 2 at 2.83 Å) and 9 Ru at 2.78 to 2.91 Å [1 more P at 3.42 Å]", "P1": "9 Ru (3 at 2.22 and 6 at 2.57 Å)", "P2": "7 Ru (5 at 2.24 to 2.43 and 2 at 2.83 Å) and 2 Sc at 2.88 Å", "P3": "7 Ru at 2.28 to 2.51 Å and 2 Sc at 2.98 Å"}, "shortest_distances_of_other_pairs_Å": {"Sc–Sc": 3.89}, "lowest_mixture_of_other_formulas": [{"formula": "ScRu6P4", "space_group": "P-6m2", "share_of_atoms": 0.72, "formation_energy_eV_per_atom": -0.792, "structure_is_from": "the Materials Project"}, {"formula": "Sc5Ru19P12", "space_group": "P-62m", "share_of_atoms": 0.214, "formation_energy_eV_per_atom": -0.882, "structure_is_by_analogy": true}, {"formula": "Ru", "share_of_atoms": 0.066}], "energy_above_that_mixture_meV_per_atom": -28}, "structure": {"cell": {"a": 9.29, "c": 3.889}, "sites": [["Sc", "1a", 0, 0, 0], ["Sc", "1d", "1/3", "2/3", 0.5], ["Ru", "3j", 0.0933, 0.4016, 0], ["Ru", "3j", 0.3927, 0.2241, 0], ["Ru", "3k", 0.0594, 0.7791, 0.5], ["Ru", "3k", 0.5445, 0.1254, 0.5], ["P", "1e", "2/3", "1/3", 0], ["P", "3j", 0.0941, 0.643, 0], ["P", "3k", 0.2642, 0.0511, 0.5]], "relaxed_in": "r²SCAN", "before_relaxation": {"source": "a calculated one from the Materials Project", "space_group": "P-6", "cell": {"a": 9.292, "c": 3.895}, "sites": [["Sc", "1a", 0, 0, 0], ["Sc", "1d", "1/3", "2/3", 0.5], ["Ru", "3j", 0.0937, 0.4018, 0], ["Ru", "3j", 0.3928, 0.2241, 0], ["Ru", "3k", 0.0593, 0.7794, 0.5], ["Ru", "3k", 0.5442, 0.1252, 0.5], ["P", "1e", "2/3", "1/3", 0], ["P", "3j", 0.0937, 0.6429, 0], ["P", "3k", 0.2641, 0.051, 0.5]]}}, "notes_on_the_results": {"notes": ["Through its 6 P, each Sc shares faces with 2 Sc, edges with 12 Ru, and corners with 18 Ru. Through their 4 P, Ru1 and Ru3 each share edges with 3 Sc and 5 Ru, and corners with 2 Sc and 14 Ru (Ru–P–Ru 102 to 145°). Through its 4 P, Ru2 shares edges with 1 Sc and 7 Ru, and corners with 4 Sc and 12 Ru (Ru–P–Ru 107 to 145°). Through its 5 P, Ru4 shares edges with 1 Sc and 11 Ru, and corners with 4 Sc and 12 Ru (Ru–P–Ru 114 to 142°).", "The relaxed crystal is itself among the listed phases, one from the Materials Project, and the Materials Project or the COD lists a sample in its space group.", "No lower state came from starting with parallel or opposed spins."]}, "run_times": {"relaxation_and_ground_state": ["The learned potential PET-MAD, first guess at the structure, which DFT may not use (21 atoms): 15 s on 4 vCPUs (AMD EPYC).", "r²SCAN single point, 3 runs (21 atoms): from 23 s (144 k-points, light settings) to 36 s (54 k-points, spin-polarised) on 4 vCPUs (AMD EPYC), summing to 85 s.", "r²SCAN single point, 9 runs: from 11 s (21 atoms, 144 k-points, spin-polarised, light settings) to 84 s (42 atoms, 80 k-points, spin-polarised, light settings) on 16 vCPUs (AMD EPYC), summing to 6.1 min.", "r²SCAN relaxation (21 atoms, 160 k-points, 6 steps): 21 s on 16 vCPUs (AMD EPYC).", "r²SCAN single point with band energies (21 atoms, 250 k-points, bands at 113 k-points): 27 s on 16 vCPUs (AMD EPYC).", "Together these used 2.0 vCPU-hours."]}}